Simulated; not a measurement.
{"formula": "Ti6NbSn", "space_group": "Amm2", "property": "altermagnetism and spin splitting", "method": {"name": "r²SCAN", "program": "dft", "known_error": "Its classing of a given order agreed with a second analysis for all 137 antiferromagnets in our tests, so it is as sure as the calculated order and structure."}, "notes": ["The values leave out spin–orbit coupling.", "The remaining notes are on the crystal's structure and ground state.", "r²SCAN can give a metal moments that are too large, or that the real one lacks, and can choose the wrong order."], "caution": "The crystal's structure or ground state is in some doubt; see the notes after the results.", "structure": {"cell": {"a": 4.448, "b": 6.784, "c": 9.443}, "sites": [["Ti", "2a", 0, 0, 0], ["Ti", "2b", 0.5, 0, 0.2282], ["Ti", "4d", 0, 0.2267, 0.2473], ["Ti", "4e", 0.5, 0.2399, 0.4882], ["Nb", "2a", 0, 0, 0.4961], ["Sn", "2b", 0.5, 0, 0.7431]], "relaxed_in": "r²SCAN", "starting_structure": "a calculated one from the Alexandria database"}, "values": {"is_altermagnet": false, "largest_spin_moment_within_a_sphere_μB": 0.84}, "ground_state": {"method": "r²SCAN", "program": "dft", "energy_above_hull_meV_per_atom": 49, "magnetic_order": "antiferromagnetic"}, "notes_on_the_results": {"notes": ["In the calculated order, spins are parallel out to 2.71 Å, and opposed in all of the Ti1–Ti3 pairs at 2.80 Å and in none of the Ti1–Ti4 pairs at 2.84 Å. That leaves out the Ti atoms with smaller moments. An element's sites are numbered as they come in the structure. The real crystal's pattern can be another.", "It isn't an altermagnet, since a translation takes one spin's atoms to the other's, which makes the two spins' bands the same at every k-point. None of the orders that were searched is one.", "The remaining notes are on the crystal's structure and ground state.", "The crystal's relaxation moved far from the starting structure.", "In its magnetic order, a distortion strains the crystal by up to 0.3% and shifts atoms by up to 0.01 Å, which is averaged out in the structure that is given."]}}